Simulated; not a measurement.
{"formula": "Nd2CuO4", "space_group": "I4/mmm", "property": "relaxed structure and ground state", "method": {"name": "PBE", "program": "VASP 6.6.1", "in_general": "The crystal is relaxed with density functional theory in VASP, a plane-wave PAW code, using PBE, a GGA functional, with spin. DFT starts from a learned potential's guess (PET-MAD or PET-OMat) where that lies near the starting structure, and from the starting structure too where the guess goes far. A few collinear magnetic orders are tried wherever a moment survives, and the relaxation keeps the starting symmetry unless such an order lowers it. All this is at 0 K, for perfectly ordered crystals, without zero-point energy, spin–orbit coupling, a Hubbard U or long-range dispersion forces. VASP gives the energies, forces and stresses, and our own optimiser moves the atoms and the cell, with the stress corrected for the finite cutoff.", "caveats": ["Holding 4f in the core can leave false steps in formation energy against La and Lu, which keep it in the valence. We haven't measured them in PBE. A frozen 4f shell overstates the lanthanides' contraction. In our r²SCAN tests against measured cells, insulators' volumes were typically 2% too large with Pr or Nd and 1 to 2% too small with Dy to Tm, against 0.5% too large with Y, La or Lu.", "The ground state's runs didn't search the filling of the open d or f shell, so a state of lower energy, perhaps with a gap, may have been missed.", "Our PAW files hold the 4f electrons of Nd in the core, as those of a trivalent ion, so its 4f moments and levels are left out unless a method treats that shell by name."]}, "notes": ["Nd is calculated as trivalent, with its 4f electrons held in the core, so their moment and levels are left out.", "Holding 4f in the core can leave false steps in formation energy against La and Lu, which keep it in the valence. We haven't measured them in PBE. A frozen 4f shell overstates the lanthanides' contraction. In our r²SCAN tests against measured cells, insulators' volumes were typically 2% too large with Pr or Nd and 1 to 2% too small with Dy to Tm, against 0.5% too large with Y, La or Lu."], "values": {"volume_Å3_per_atom": 13.94, "density_g_per_cm3": 7.08, "formation_energy_eV_per_atom": -2.553, "band_gap_eV": 0.0, "magnetic_order_without_4f_moments": "ferromagnetic", "net_spin_moment_without_4f_moments_μB_per_formula_unit": 0.1, "largest_atomic_spin_moment_without_4f_moments_μB": 0.06}, "structure": {"cell": {"a": 3.975, "c": 12.352}, "sites": [["Nd", "4e", 0, 0, 0.3501], ["Cu", "2a", 0, 0, 0], ["O", "4c", 0, 0.5, 0], ["O", "4d", 0, 0.5, 0.25]], "relaxed_in": "PBE", "starting_structure": "a measured one from the Crystallography Open Database", "before_relaxation": {"space_group": "I4/mmm", "cell": {"a": 3.949, "c": 12.187}, "sites": [["Nd", "4e", 0, 0, 0.3511], ["Cu", "2a", 0, 0, 0], ["O", "4c", 0, 0.5, 0], ["O", "4d", 0, 0.5, 0.25]]}}, "measured": ["Measured at 293 K: a = 3.949 Å and c = 12.187 Å (Makarova et al., Acta Crystallographica B, 1996; COD 2101454). The relaxed volume is 2.7% larger. In the measured cell, the relaxed fractional coordinates put every atom within 0.02 Å of its measured place."], "notes_on_the_results": {"notes": ["Relaxed Nd₂CuO₄: space group I4/mmm, 7 atoms in the primitive cell, 13.94 Å³ per atom, 7.08 g/cm³", "Neighbours: Nd has 8 O (4 at 2.34 and 4 at 2.72 Å) [NdO₈ cube]. Cu has 4 O at 1.99 Å [CuO₄ square]. O1 has 2 Cu at 1.99 Å (180° apart) and 4 Nd at 2.72 Å. O2 has 4 Nd at 2.34 Å. The shortest Nd–Cu distance is 3.37 Å, Nd–Nd 3.70 Å and Cu–Cu 3.98 Å.", "Formation energy: −2.553 eV per atom, from double hcp Nd (space group P6_3/mmc), fcc Cu (space group Fm-3m) and O₂ molecules.", "Magnetism: undecided, since the lowest states are too close to rank with confidence. The results here are for one of them, which is ferromagnetic, with a net moment of 0.10 μB per formula unit (μ₀M = 0.012 T). The pairs that O bridges at over 140° are Cu–O–Cu at 3.98 Å (180°). The moments within atomic spheres, whose radii are about 0.4 of each atom's shortest bond and so grow with it, are Cu 0.06 μB. Nd's 4f moment is left out, since its 4f electrons are held in the core.", "No state is clearly lower than this one, of those found from five collinear starts. On the structure relaxed from parallel spins, rougher runs with fewer k-points give the states these energies in meV per Cu, by the share of Cu–Cu pairs that are opposed: all at 3.98 Å (0.2 μB on Cu), −11.0; parallel (0.2 μB on Cu), −9.5; no moments, 0. With the full k-points, and relaxed only where that promised a gain, the best other state lies 0.2 meV per Cu lower. That is within these runs' error, and here parallel spins are shown.", "Band gap (PBE): none, so it is a metal. The density of states at the Fermi level, averaged over about 0.1 eV, is 0.11 per eV per atom. Its spin polarisation is 6%, in favour of the minority spin."]}, "run_times": {"this_calculation": ["VASP, PBE single point, 18 runs: from 10 s (7 atoms, 147 k-points, light settings) to 6.3 min (14 atoms, 256 k-points, spin-polarised) on 16 vCPUs, summing to 32 min.", "The learned potential PET-OMat, finite-difference Hessian to precondition DFT's relaxation (7 atoms): 9 s on 4 vCPUs (Intel Xeon).", "VASP, PBE relaxation (7 atoms, 243 k-points, 3 steps): 37 s on 16 vCPUs (AMD EPYC).", "VASP, PBE single point with band energies (7 atoms, 512 k-points, bands at 127 k-points, spin-polarised): 86 s on 16 vCPUs (AMD EPYC).", "Together these used 9.1 vCPU-hours."]}}